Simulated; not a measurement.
{"formula": "Na2PtF6", "space_group": "P321", "property": "Bader charges", "method": {"name": "r²SCAN, with Bader's analysis of the density", "program": "our DFT code", "known_error": "In our tests on over 100 crystals, our DFT code's and VASP's mean charges of an element differed by 0.01 e in the median, and by about 0.3 e at most, in perchlorates, where our DFT code's match a calculation with all the electrons."}, "notes": ["A Bader charge is not an oxidation state: in a salt it's usually smaller, and in an alloy it also counts how the atoms share the space.", "Our own script averages the atoms' charges, and gives any maximum of the density on a bond between two like atoms of a non-metal or metalloid to those atoms.", "The values leave out spin–orbit coupling.", "The remaining notes are on the crystal's structure and ground state.", "In our tests on compounds of Rh, Ir, Pd, Pt or Au with oxygen or a halogen, the gap in r²SCAN was typically 30 to 50% narrower than HSE06's, which may itself be too wide.", "With spin–orbit coupling a gap in r²SCAN is usually too narrow, so it needn't be nearer the real one than the gap without."], "values": {"mean_charges_e": {"Na": 0.91, "Pt": 2.03, "F": -0.64}, "mean_basin_volumes_Å3": {"Na": 8.3, "Pt": 12.3, "F": 16.2}}, "structure": {"cell": {"a": 9.301, "c": 5.11}, "sites": [["Na", "3e", 0.3676, 0, 0], ["Na", "3f", 0.7014, 0, 0.5], ["Pt", "1a", 0, 0, 0], ["Pt", "2d", "1/3", "2/3", 0.4967], ["F", "6g", 0.095, 0.2016, 0.2086], ["F", "6g", 0.1348, 0.5849, 0.2821], ["F", "6g", 0.2208, 0.4671, 0.7107]], "relaxed_in": "r²SCAN", "starting_structure": "a calculated one from the Materials Project"}, "ground_state": {"method": "r²SCAN", "program": "our DFT code", "energy_above_hull_meV_per_atom": 0, "magnetic_order": "none"}, "run_times": {"this_property": ["Our DFT code, r²SCAN single point with Bader charges (27 atoms, 128 k-points): 18 s on 16 vCPUs (AMD EPYC)."]}}